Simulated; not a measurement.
{"formula": "NiRuPt6", "space_group": "C2/m", "property": "Bader charges", "method": {"name": "r²SCAN, with Bader's analysis of the density", "program": "our DFT code", "known_error": "In our tests on over 100 crystals, our DFT code's and VASP's mean charges of an element differed by 0.01 e in the median, and by about 0.3 e at most, in perchlorates, where our DFT code's match a calculation with all the electrons."}, "notes": ["A Bader charge is not an oxidation state: in a salt it's usually smaller, and in an alloy it also counts how the atoms share the space.", "Our own script averages the atoms' charges, and gives any maximum of the density on a bond between two like atoms of a non-metal or metalloid to those atoms.", "Electrons between the atoms, as in an electride, count as an atom's unless the density has a maximum there.", "The values leave out spin–orbit coupling.", "The remaining notes are on the crystal's structure and ground state.", "The magnetic orders were compared without spin–orbit coupling, which is strong on Ru, and can change which is lowest.", "r²SCAN can give a metal moments that are too large, or that the real one lacks, and can choose the wrong order."], "values": {"mean_charges_e": {"Ni": 0.53, "Ru": 0.57, "Pt": -0.18}, "mean_basin_volumes_Å3": {"Ni": 10.1, "Ru": 13.1, "Pt": 15.7}}, "structure": {"cell": {"a": 8.703, "b": 3.883, "c": 7.802, "beta": 116.91}, "sites": [["Ni", "2a", 0, 0, 0], ["Ru", "2c", 0, 0, 0.5], ["Pt", "4i", 0.2491, 0, 0.3715], ["Pt", "4i", 0.2531, 0, 0.8786], ["Pt", "4i", 0.5002, 0, 0.2499]], "relaxed_in": "r²SCAN", "starting_structure": "a calculated one from the Alexandria database"}, "ground_state": {"method": "r²SCAN", "program": "our DFT code", "energy_above_hull_meV_per_atom": 36, "magnetic_order": "ferromagnetic"}, "run_times": {"this_property": ["Our DFT code, r²SCAN single point with Bader charges (8 atoms, 810 k-points, spin-polarised): 83 s on 16 vCPUs (AMD EPYC)."]}}